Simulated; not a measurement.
{"formula": "NdSb2", "space_group": "Cmce", "property": "optical response and colour of a metal", "method": {"name": "r²SCAN+rVV10", "program": "our DFT code", "known_error": "In our tests on 21 metals, its reflectance near 633 nm missed the measured one by 4 percentage points in the median, but by 19 to 28 in copper, TiN and AuAl₂, and in an earlier test by 38 in VN."}, "notes": ["The spectrum is that of independent particles, without local fields or spin–orbit coupling. The free electrons' damping isn't calculated, but taken as 0.1 eV. The transitions between bands are smeared by 0.1 eV, and their lifetimes, which would smooth peaks and dips, are left out.", "A reflectance is a flat surface's at normal incidence, and the colour is that of its mirror reflection in daylight. They and ε are means over polarisations. The film is free-standing and has that mean ε, and the sunlight is AM1.5G. The sphere is far smaller than the wavelength, and a value for a range is a mean over photon energy. The dip is the lowest clear local minimum from 390 to 750 nm, and its place is only rough.", "The 4f electrons of Nd are held in the core, so every transition from or to them is missing.", "The lowest plasmon is taken as the first energy at which ε₁ rises through zero with an ε₂ under 2, or under 5 if that zero is sharp. The strongest peak of energy loss can lie far higher. Over 8 eV ε₁ often grazes zero, so the plasmon can be many eV wide, and another zero could have counted. Its energy hasn't been tested against measurement.", "The remaining notes are on the crystal's structure and ground state.", "Nd is calculated as trivalent, with its 4f electrons held in the core, so their moment and levels are left out. Its PAW file is pslibrary's, regenerated with an added f projector that was set by agreement with VASP.", "The ground state's values with spin–orbit coupling are our DFT code's without it, plus the changes that VASP finds in r²SCAN, since our DFT code can't add it with our PAW files that hold 4f electrons in the core."], "values": {"unscreened_plasma_energy_of_free_electrons_eV": 3.84, "least_unscreened_plasma_energy_over_polarisations_eV": 0.99, "polarisation_of_plasmon_and_onset": "along a", "lowest_plasmon_eV": 15.25, "interband_onset_eV": null, "reflectance_percent": {"450 nm": 41, "550 nm": 41, "633 nm": 46, "650 nm": 48}, "permittivity_at_633_nm": {"ε1": 2.9, "ε2": 11}, "dip_in_reflectance": {"wavelength_nm": 480, "reflectance_percent": 40}, "interband_ε2": {"0.5 eV": 42, "0.75 eV": 26, "1 eV": 22, "1.25 eV": 18, "1.5 eV": 14, "2 eV": 11, "3 eV": 14, "5 eV": 9.7}, "colour_CIELAB": {"L*": 71, "a*": 3, "b*": 1, "C*": 3}, "sunlight_absorbed_by_an_opaque_piece_percent": 46, "daylight_through_a_10_nm_film_percent": 36, "width_of_hyperbolic_range_eV": 0.56, "absorption_of_a_small_sphere_in_water_um2_per_um3": {"400 to 700 nm": 16, "700 to 1350 nm": 6.1}, "mean_interband_ε2_from_800_to_2500_nm": 23}, "structure": {"cell": {"a": 6.242, "b": 6.102, "c": 18.434}, "sites": [["Nd", "8f", 0, 0.1391, 0.1108], ["Sb", "8e", 0.25, 0.3736, 0.25], ["Sb", "8f", 0, 0.1344, 0.4379]], "relaxed_in": "r²SCAN+rVV10", "starting_structure": "a calculated one from the Materials Project"}, "ground_state": {"method": "r²SCAN+rVV10", "program": "our DFT code", "energy_above_hull_meV_per_atom": 2, "magnetic_order_without_4f_moments": "none"}, "notes_on_the_results": {"notes": ["The free electrons' plasma energy is 3.84 eV (5.2 along a, 4.0 along b and 1.0 along c). The plasmon is given for light polarised along a, where the crystal conducts best. That polarisation's ε₁ first rises through zero at 1.99 eV, but with an ε₂ of 8.8 that is too damped to count as a plasmon. The lowest zero that is sharp, or has little loss, is the plasmon at 15.25 eV.", "Up to 8 eV, the mean ε₂ of the transitions between bands has a local peak of 16 at 3.5 eV. For light polarised along a, the ε₂ of the transitions between bands is already over 1 at 0.3 eV, the lowest energy that is looked at, so no onset is given. A clear window, in which it stays under 1 just above the plasmon, is looked for only where the plasmon lies under 5 eV.", "At 633 nm, by axis, ε is −0.55 + 8.7i along a, −3.9 + 11i along b and 13 + 15i along c. Depending on the polarisation, it reflects 41% along a, 53% along b and 44% along c, a contrast of 11 points by the unrounded values.", "The absorption of a small sphere of it in water has no strong, clear peak between 0.5 and 5 eV, but rises to 54 μm² per μm³ by 5 eV. The sphere's plasmon needs ε₁ near −3.5 and a small ε₂.", "From 0.31 eV to 0.87 eV the crystal is hyperbolic: ε₁ is negative for one polarisation and positive for another, and in both larger in size than ε₂. The loss matters least at 0.52 eV, where ε is −106 + 46i along a, −91 + 91i along b and 21 + 12i along c. Its lower end is set by the positive ε₁, and just beyond it ε is 16 + 17i along c. Its upper end is set by the negative ε₁, and just beyond it ε is −27 + 28i along a.", "The remaining notes are on the crystal's structure and ground state.", "An estimate puts this formula's other structure higher. It rests on a stored DFT result in VASP's r²SCAN+rVV10, shifted by a fit to the scale of our DFT code's r²SCAN+rVV10. Only the shift depends on a structure that a learned potential relaxed."]}, "run_times": {"this_property": ["Our DFT code, r²SCAN+rVV10 single point with independent-particle optics (12 atoms, 196 k-points, 115 empty bands): 49 min on 16 vCPUs (AMD EPYC)."]}}